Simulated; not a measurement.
{"formula": "LaMnO3", "space_group": "C2/c", "property": "plasma frequency and Fermi velocity", "method": {"name": "r²SCAN+U (U = 1.7 eV on Mn)", "program": "The DFT code and BoltzTraP2 26.3.1", "known_error": "In our tests on 28 metals, its plasma frequencies missed the measured ones by 13% in the median and were mostly too high, most of all in the magnets Fe and FeSn, at 1.7 and 2.6 times the measured."}, "notes": ["BoltzTraP2 interpolated the bands from 10422 irreducible k-points. The sums over the Fermi surface are at 300 K, without spin–orbit coupling. The plasma frequency is Drude's, unscreened. All electrons are taken to have one mean free path λ, which isn't calculated. Correlations that make electrons heavier are left out.", "These figures depend on the U, and this method can leave a real Mott insulator metallic.", "These are the figures of the magnetic order that is given, and can change much with that order.", "The remaining notes are on the crystal's structure and ground state.", "r²SCAN+U can choose the wrong magnetic order, or give one to a crystal that really has none."], "caution": "Some of these results are doubtful; see the notes after them.", "structure": {"cell": {"a": 9.54, "b": 5.587, "c": 5.522, "beta": 124.76}, "sites": [["La", "4e", 0, 0.2429, 0.25], ["Mn", "4c", 0.25, 0.25, 0], ["O", "4e", 0, 0.6721, 0.25], ["O", "8f", 0.2073, -0.0017, 0.1969]], "relaxed_in": "r²SCAN+U (U = 1.7 eV on Mn)", "starting_structure": "a calculated one from the Alexandria database"}, "values": {"plasma_frequency_eV": 1.47, "rms_fermi_velocity_1e5_m_per_s": 4.49, "resistivity_times_mean_free_path_1e-16_ohm_m2": 111, "lowest_plasma_frequency_eV": 1.36, "highest_plasma_frequency_eV": 1.58, "resistivity_times_mean_free_path_along_best_axis_1e-16_ohm_m2": 102, "resistivity_times_mean_free_path_along_worst_axis_1e-16_ohm_m2": 124, "spin_polarisation_of_current_percent": 100}, "ground_state": {"method": "r²SCAN+U", "program": "dft", "energy_above_hull_meV_per_atom": 0, "magnetic_order": "ferromagnetic", "kind_of_order_is_decided_in_this_method": false}, "notes_on_the_results": {"notes": ["The plasma frequency is 1.58 eV at 2° from the normal to the bc plane, 1.47 along b and 1.36 at 2° from c, with a root mean square of 1.47.", "The resistivity times λ is 102 × 10⁻¹⁶ Ω m² normal to the bc plane, 110 along b and 124 along c, with a harmonic mean of 111.", "The mean plasma frequency is 1.47 eV for the majority spin and 0.00 eV for the minority spin, which add in squares. In these sums the two spins have 0.05 and 0.00 states per eV and atom. With one relaxation time, the current's spin polarisation is 100%, in favour of the majority spin.", "In this method it has few carriers, whose number rests on a slight overlap of the bands, so these figures are only rough.", "The remaining notes are on the crystal's structure and ground state.", "The crystal comes out as a metal with its U, which suits insulators: a U favours moments, and an order of charges or orbitals that would open a gap can be missed."]}, "run_times": {"this_property": ["r²SCAN+U single point with band energies, 26 runs (10 atoms, 9×9×9 k-mesh, spin-polarised): from 14 s (bands at 164 k-points) to 74 s (bands at 752 k-points) on 16 vCPUs, summing to 17 min.", "BoltzTraP2, band interpolation and Boltzmann transport, 3 runs (10 atoms, 4 bands): from 3 s (164 irreducible k-points) to 8 s (1,305 irreducible k-points) on 4 vCPUs (AMD EPYC), summing to 14 s.", "BoltzTraP2, band interpolation and Boltzmann transport, 2 runs (10 atoms, 4 bands): 47 s (3,757 irreducible k-points) and 7.6 min (10,422 irreducible k-points) on 32 vCPUs (AMD EPYC).", "Together these used 9.1 vCPU-hours."]}}